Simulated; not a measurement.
{"formula": "CaYbInS4", "space_group": "Pnma", "property": "a calculation that gave no result", "of": {"calculation": "harmonic phonons", "settings": {"functional": "r2SCAN", "listed": true}}, "method": {"name": "harmonic phonons, for the crystal as relaxed in r²SCAN+rVV10", "program": "dft"}, "notes": ["The remaining notes are on the crystal's structure and ground state.", "r²SCAN binds trivalent Yb too weakly, by about 0.6 eV for each Yb atom beyond its usual error, and divalent YbCl₂ by 0.4, in our tests against measurement. It also puts Yb's filled 4f levels too high, which narrows the gap of a compound of divalent Yb or closes it.", "Beside the open 4f shell of trivalent Ce, Eu or Yb, the gap in r²SCAN+rVV10 usually opens at the 4f levels, and was 4 to 8 times too narrow in our tests on five oxides.", "r²SCAN+rVV10 can choose the wrong magnetic order, or give one to a crystal that really has none."], "caution": "The crystal's structure or ground state is in some doubt; see the notes after the results.", "structure": {"cell": {"a": 13.575, "b": 7.969, "c": 6.566}, "sites": [["Ca", "4c", 0.2307, 0.25, 0.4922], ["Yb", "4a", 0, 0, 0], ["In", "4c", 0.4076, 0.25, 0.9154], ["S", "4c", 0.0714, 0.25, 0.7621], ["S", "4c", 0.414, 0.25, 0.2834], ["S", "8d", 0.1641, 0.5083, 0.2344]], "relaxed_in": "r²SCAN+rVV10", "starting_structure": "a calculated one from the Materials Project"}, "ground_state": {"method": "r²SCAN+rVV10", "program": "dft", "energy_above_hull_meV_per_atom": 46, "magnetic_order": "antiferromagnetic"}, "notes_on_the_results": {"notes": ["It was stopped before it finished.", "The remaining notes are on the crystal's structure and ground state.", "The ground state's band edges weren't searched for again with spin–orbit coupling, so its gap with that may be too wide."]}, "run_times": {"this_calculation": ["r²SCAN+rVV10 single point (28 atoms, 64 k-points, spin-polarised): 22 min on 16 vCPUs (AMD EPYC).", "r²SCAN+rVV10 single point (28 atoms, 64 k-points, spin-polarised): 64 min on 32 vCPUs (Intel Xeon).", "r²SCAN+rVV10 single point, with its SCF unconverged, 106 runs (spin-polarised): from 17 min (28 atoms, 64 k-points) to 3.3 h (56 atoms, 32 k-points) on 16 vCPUs, summing to 151 h.", "Together these used 2458 vCPU-hours."]}}